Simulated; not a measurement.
{"formula": "YCo2BC", "space_group": "Cmcm", "property": "magnetic ground state among collinear orders", "method": {"name": "r²SCAN", "program": "dft", "known_error": "On metals of V to Ni other than oxides and halides in our tests, it told rightly whether a magnet has a net moment or is an antiferromagnet in 82 of 96, made strong magnets' net moments 14% too large on average, and gave moments to 13 of 22 that have no magnetic order. Its competing phases and elements may have used any of our builds. Put on one zero, their energies agreed within 0.13 meV per atom in nine of ten, but about one magnetic run in fifty ended in another state."}, "notes": ["r²SCAN puts the magnetic metals Cr, Fe and Co too low in energy beside many of their compounds, so one that has been made can seem unstable, most of all where that element is among its competing phases."], "values": {"magnetic_order": "none", "kind_of_order_is_decided_in_this_method": true, "net_moment_μB_per_formula_unit": 0.0}, "structure": {"cell": {"a": 3.527, "b": 9.928, "c": 6.488}, "sites": [["Y", "4c", 0, 0.447, 0.25], ["Co", "8f", 0, 0.1713, 0.0617], ["B", "4c", 0, 0.7295, 0.25], ["C", "4a", 0, 0, 0]], "relaxed_in": "r²SCAN", "starting_structure": "a calculated one from the Alexandria database"}, "ground_state": {"method": "r²SCAN", "program": "dft", "energy_above_hull_meV_per_atom": 162}, "notes_on_the_results": {"notes": ["No lower state came from starting with parallel or opposed spins."]}}